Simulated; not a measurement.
{"formula": "Li3RhO3", "space_group": "R-3", "property": "band gap", "method": {"name": "HSE06, without phonons or spin–orbit coupling, but for the values that name the coupling", "program": "dft", "known_error": "In our tests on 13 compounds of Ru, Rh or Os without moments, to which it gave under 2.3 eV, HSE06's gap was always wider than the measured one, by 0.35 eV on average."}, "notes": ["If this gap lies between the filled and the empty d levels of Rh, excitations within that shell can absorb light far below it.", "Coordinates of k are in the reciprocal axes of the conventional cell."], "structure": {"cell": {"a": 5.512, "c": 14.247}, "sites": [["Li", "18f", 0.0127, 0.2929, 0.1116], ["Rh", "6c", 0, 0, 0.3341], ["O", "18f", 0.0092, 0.3711, 0.9195]], "relaxed_in": "r²SCAN", "starting_structure": "a calculated one from the Alexandria database"}, "values": {"band_gap_eV": 3.56, "gap_type": "indirect", "valence_top_at": "zone-boundary point k = (0.5, 0, 0.5)", "conduction_bottom_at": "zone-boundary point k = (0, 0.5, 1)", "least_direct_gap_eV": 3.64, "least_direct_gap_at": "zone-boundary point k = (0, 0.5, 1)", "band_gap_with_spin_orbit_eV": 3.54}, "ground_state": {"method": "r²SCAN", "program": "dft", "energy_above_hull_meV_per_atom": 33, "band_gap_eV": 2.05, "magnetic_order": "none"}, "notes_on_the_results": {"notes": ["The gap with spin–orbit coupling is HSE06's, less the 0.02 eV that the coupling takes from the gap in r²SCAN on this structure."]}, "run_times": {"this_property": ["HSE06 single point (14 atoms, 4×4×4 k-mesh): 28 s on 16 vCPUs (Intel Xeon).", "r²SCAN+SOC single point with band energies (14 atoms, 4×4×4 k-mesh, with a search for the band edges over many further k-points): 7 s on 16 vCPUs (Intel Xeon).", "Together these used 9.3 vCPU-minutes.", "Of these, the runs added for a study of the band edges with spin–orbit coupling (methods run: r²SCAN+SOC) used 1.9 vCPU-minutes.", "A calculation may also rest on runs that weren't added for it."]}}